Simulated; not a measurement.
{"series": "The size of Sn on a site of Ni in metals", "what_changes": "the host", "about": "These values are gathered from the members' own records, and the series may have further members that aren't given here. A pair of members is compared in the methods that have both. The methods disagree on it if two put it in opposite orders, each by more than any stated margin, and it's otherwise too close to tell if one is within that margin. Signs are counted likewise. A percentage is null where the mean size is within the margin. Agreement between methods doesn't show that they're right.", "quantities": [{"quantity": "the relaxation volume, in Å³", "methods_and_checks": ["Plane-wave PAW DFT, from supercells' stresses, with each method on its own lattice. On about 4×4×4 k-points the main method (PBEsol, or RPBE in Fe, Co and Ni) missed 63 measured volumes of solutes and vacancies in elemental metals by just over 25% of their mean size on average, with every clear sign right, which narrowly fails a mark that was set beforehand. It was worst in iron and for both vacancies that were checked, whose contractions came out about twice the measured ones. No compound was checked. The series' departures from straight lines depend on the k-mesh, and are unsure."], "members": [{"member": "B2 NiAl", "PBEsol": 14.8, "r²SCAN": 14.9, "RPBE": 15.9}, {"member": "fluorite-type NiSi2", "PBEsol": 26.2, "r²SCAN": 28.0, "RPBE": 28.1}, {"member": "orthorhombic NiSi", "PBEsol": 15.7, "r²SCAN": 16.6, "RPBE": 17.5}], "agreement": {"margin": 0.7, "all methods": {"on_each_member's_sign": {"agree": 3, "disagree": 0}, "on_each_pair's_order": {"agree": 3, "disagree": 0}}, "r²SCAN against PBEsol": {"on_each_member's_sign": {"agree": 3, "disagree": 0}, "on_each_pair's_order": {"agree": 3, "disagree": 0}, "mean_difference": 0.933, "mean_absolute_difference_as_percent_of_the_mean_size": 4.9, "mean_absolute_difference_in_changes_between_members_as_percent_of_their_mean_size": 14.9}, "RPBE against PBEsol": {"on_each_member's_sign": {"agree": 3, "disagree": 0}, "on_each_pair's_order": {"agree": 3, "disagree": 0}, "mean_difference": 1.6, "mean_absolute_difference_as_percent_of_the_mean_size": 8.5, "mean_absolute_difference_in_changes_between_members_as_percent_of_their_mean_size": 7.0}}}]}